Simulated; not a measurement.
{"formula": "Ba3Fe2PtO9", "space_group": "P-3m1", "property": "Bader charges", "method": {"name": "r²SCAN+U (U = 2.5 eV on Fe), with Bader's analysis of the density", "program": "our DFT code", "known_error": "In our tests on over 100 crystals, our DFT code's and VASP's mean charges of an element differed by 0.01 e in the median, and by about 0.3 e at most, in perchlorates, where our DFT code's match a calculation with all the electrons."}, "notes": ["Sites are numbered by element in the order of the structure's list, and are given only where an element's atoms differ by 0.05 e or more.", "A Bader charge is not an oxidation state: in a salt it's usually smaller, and in an alloy it also counts how the atoms share the space.", "Our own script averages the atoms' charges, and gives any maximum of the density on a bond between two like atoms of a non-metal or metalloid to those atoms.", "Electrons between the atoms, as in an electride, count as an atom's unless the density has a maximum there.", "The values leave out spin–orbit coupling.", "The remaining notes are on the crystal's structure and ground state.", "A non-collinear magnetic order, of which none was calculated, may be lower.", "The magnetic orders were compared without spin–orbit coupling, which is strong on Pt, and can change which is lowest.", "r²SCAN+U can choose the wrong magnetic order, or give one to a crystal that really has none."], "caution": "The crystal's structure or ground state is in some doubt; see the notes after the results.", "structure": {"cell": {"a": 5.698, "c": 7.019}, "sites": [["Ba", "1a", 0, 0, 0], ["Ba", "2d", "1/3", "2/3", 0.3336], ["Fe", "2d", "1/3", "2/3", 0.8547], ["Pt", "1b", 0, 0, 0.5], ["O", "3e", 0.5, 0, 0], ["O", "6i", 0.1632, 0.8368, 0.6623]], "relaxed_in": "r²SCAN+U (U = 2.5 eV on Fe)", "starting_structure": "a calculated one from the Alexandria database"}, "values": {"mean_charges_e": {"Ba": 1.6, "Fe": 1.89, "Pt": 1.88, "O": -1.16}, "charges_of_unlike_sites_e": {"O1": -1.28, "O2": -1.1}, "mean_basin_volumes_Å3": {"Ba": 20.8, "Fe": 7.7, "Pt": 11.1, "O": 12.1}}, "ground_state": {"method": "r²SCAN+U", "program": "our DFT code", "energy_above_hull_meV_per_atom": 21, "magnetic_order": "antiferromagnetic"}, "notes_on_the_results": {"notes": ["The remaining notes are on the crystal's structure and ground state.", "Another structure of this formula, one built by analogy with a form of Ba₃Fe₂TiO₉, in space group P6_3mc, lies 20 meV per atom below the crystal.", "Against the structure on which the magnetic orders were first compared, the lowest one's relaxation shifts atoms by up to 0.09 Å.", "The ground state's Fermi level lies about 0.3 eV below a gap of about 1.9 eV, with 4 holes between them for every 30 atoms.", "The crystal comes out as a metal with its U, which suits insulators: a U favours moments, and an order of charges or orbitals that would open a gap can be missed."]}, "run_times": {"this_property": ["Our DFT code, r²SCAN+U single point with Bader charges (30 atoms, 243 k-points, spin-polarised): 42 s on 16 vCPUs (AMD EPYC)."]}}